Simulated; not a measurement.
{"formula": "Ac2H2TeSe", "space_group": "P-3m1", "property": "effective masses", "method": {"name": "r²SCAN without spin–orbit coupling or phonons, as the bare bands' conductivity masses, averaged over each edge's carriers at 300 K", "program": "The DFT code and BoltzTraP2 26.3.1", "known_error": "In our tests against HSE06 with spin–orbit coupling, r²SCAN's mean masses were 8% off for the electrons of 12 semiconductors and 13% off for the holes of nine, which were mostly too light."}, "notes": ["A carrier's mass is the harmonic mean over directions.", "The distance to the next band is the least at one k-point, among the states within 0.1 eV of the edge.", "Spin–orbit coupling on its heavy atoms can change the masses markedly.", "Spin–orbit coupling splits a degenerate valence top, and can make the holes' density-of-states mass lighter.", "The remaining notes are on the crystal's structure and ground state.", "The gap in r²SCAN is typically 20 to 30% too narrow, by our tests.", "With spin–orbit coupling a gap in r²SCAN is usually too narrow, so it needn't be nearer the real one than the gap without."], "values": {"electron_mass_mₑ": 0.34, "electron_masses_by_direction_mₑ": {"in the ab plane": 0.3, "along c": 0.48}, "electron_density_of_states_mass_mₑ": 0.34, "effective_density_of_conduction_states_at_300_K_per_cm3": 5e+18, "conduction_bottom_at": "Γ", "distance_to_the_next_conduction_band_eV": 0.54, "hole_mass_mₑ": 2.5, "hole_masses_by_direction_mₑ": {"in the ab plane": 1.7, "along c": 22}, "hole_density_of_states_mass_mₑ": 5.0, "effective_density_of_valence_states_at_300_K_per_cm3": 2.8e+20, "valence_top_at": "Γ", "distance_to_the_next_valence_band_eV": 0.0}, "structure": {"cell": {"a": 4.36, "c": 8.689}, "sites": [["Ac", "2d", "1/3", "2/3", 0.2644], ["H", "2d", "1/3", "2/3", 0.7368], ["Te", "1a", 0, 0, 0], ["Se", "1b", 0, 0, 0.5]], "relaxed_in": "r²SCAN", "starting_structure": "a calculated one from the Alexandria database"}, "ground_state": {"method": "r²SCAN", "program": "dft", "energy_above_hull_meV_per_atom": 3, "magnetic_order": "none"}, "notes_on_the_results": {"notes": ["Two bands meet at the valence top, to within 5 meV."]}, "run_times": {"this_property": ["r²SCAN single point with band energies, 4 runs (6 atoms, 81 k-points): from 11 s (bands at 54 k-points) to 32 s (bands at 230 k-points) on 4 vCPUs (Intel Xeon), summing to 85 s.", "r²SCAN single point with band energies, 2 runs (6 atoms, 81 k-points, bands at 320 k-points): 11 s each on 16 vCPUs (Intel Xeon).", "BoltzTraP2, band interpolation and Boltzmann transport (6 atoms, 5 bands, 524 irreducible k-points): 35 s on 4 vCPUs (AMD EPYC).", "Together these used 14 vCPU-minutes."]}}